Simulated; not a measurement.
{"material": "amorphous Ta₀.₈Dy₀.₂O₁.₉₇N₀.₂₂ on 4H-SiC", "family": "amorphous insulators on GaN and silicon carbide", "design": {"channel": "4H-SiC", "host": "Ta", "guest": "Dy", "share": 0.2, "nitrogen": 0.1}, "what": "one periodic stack of amorphous Ta₀.₈Dy₀.₂O₁.₉₇N₀.₂₂ and 4H-SiC(0001), with two interfaces", "formula": "Dy6Ta24C120H24N8O69Si120", "method": "Quenched from the melt with the learned potential PET-MAD, and partly relaxed in r²SCAN (our DFT code) with the channel's inner planes held. The barriers use this stack's line-up, HSE06 edges for the channel, and dielectric-dependent PBE0 edges for the vibrating glass. The channel is two mirrored halves, whose backs are capped with hydrogen and face each other across a gap.", "check_against_measurements": {"summary": "Barriers for holes were compared with 18 photoemission values from three groups, mostly of simple oxides on GaN. A change of insulator within one group's values was 0.63 eV off, against 1.03 eV for predicting no change, but among the metal oxides alone it was hardly better than predicting no change. Barriers for electrons failed the same check (1.6 eV off, no better than no change), and oxynitrides, the interface's own dipole and the other properties are unchecked.", "properties": {"barrier for holes": {"bar": "missed, with an error in a change of 0.63 eV, where 0.5 was allowed and predicting no change gives 1.03", "least_change_taken_as_resolved": "0.65 eV"}}, "failed": {"barrier for electrons": "an error in a change of 1.63 eV, against a bar of 0.50 and 1.60 for predicting no change"}}, "known_limit": "Against 12 measured cases on GaN and SiC, ten of this method's conduction edges were within about 0.8 eV, as often high as low. MgO's was about 3 eV too low, and that of an oxide of Al and Ti 1.5 eV too high. So a change in the barrier for electrons between insulators was no better than predicting none. Where our DFT code holds a lanthanide's 4f shell in the core, it uses pslibrary's PAW files with an added f projector. That projector was set by agreement with VASP, so a repeat in VASP isn't wholly independent.", "caveats": ["The learned potential treated Dy as Y. DFT has Dy with its 4f shell in the core, so the edges leave out any 4f levels.", "By our own rule, a cell is partly crystallised if its cations' strongest Bragg peak is over half a perfect crystal's. Glassy ones have 0.15 to 0.4 of it, and some lie between.", "The hybrid's gaps of these glasses can miss those of real films by about 2 eV either way. Silica's is 9.9 eV against a measured 8.9 (Afanas'ev and Stesmans, 2000), and MgO's barriers on GaN are 2.3 eV for holes and 0.1 for electrons, against a measured 1.2 and 2.8 (Supardan and colleagues, 2019)."], "quench_ps": 13.8, "partly_crystallised": false, "strongest_bragg_peak_of_the_cations": 0.33, "barriers_ev": {"electrons": -0.118, "holes": 1.915}, "r2scan_gap_at_one_k_point_ev": 2.215, "largest_force_left_ev_angstrom": 0.067, "structure_from_learned_potential": {"lattice_angstrom": [[9.228, 5.328, 0.0], [-9.228, 5.328, 0.0], [0.0, 0.0, 45.703]], "sites_fractional": [["Si", 0.9992, 0.5015, 0.6016], ["Si", 0.1653, 0.8341, 0.6016], ["Si", 0.9949, 0.9977, 0.5995], ["Si", 0.1605, 0.33, 0.5995], ["Si", 0.3291, 0.6656, 0.5986], ["Si", 0.3316, 0.1661, 0.5975], ["Si", 0.4945, 0.4996, 0.5995], ["Si", 0.6604, 0.8298, 0.5995], ["Si", 0.4972, 0.9967, 0.599], ["Si", 0.6625, 0.3312, 0.6017], ["Si", 0.8335, 0.6697, 0.6009], ["Si", 0.8321, 0.1689, 0.5997], ["C", 0.1643, 0.6676, 0.5863], ["C", 0.3311, 0.9988, 0.5858], ["C", 0.1619, 0.1641, 0.5858], ["C", 0.3276, 0.497, 0.5858], ["C", 0.497, 0.8302, 0.5852], ["C", 0.4987, 0.3349, 0.5861], ["C", 0.6647, 0.6654, 0.5864], ["C", 0.8288, 0.9989, 0.5864], ["C", 0.6653, 0.1667, 0.5861], ["C", 0.8307, 0.5005, 0.5878], ["C", 0.9987, 0.8342, 0.5863], ["C", 0.9975, 0.3343, 0.5861], ["Si", 0.166, 0.6669, 0.545], ["Si", 0.3326, 0.9992, 0.5446], ["Si", 0.1654, 0.1659, 0.5444], ["Si", 0.332, 0.4992, 0.5445], ["Si", 0.4996, 0.8328, 0.5443], ["Si", 0.5005, 0.334, 0.5447], ["Si", 0.6666, 0.6663, 0.5448], ["Si", 0.8323, 0.9997, 0.5447], ["Si", 0.6668, 0.1671, 0.5449], ["Si", 0.8328, 0.5001, 0.5456], ["Si", 0.9999, 0.8334, 0.5449], ["Si", 0.9995, 0.334, 0.5448], ["C", 0.1667, 0.5, 0.5309], ["C", 0.3333, 0.8333, 0.5309], ["C", 0.1667, 1.0, 0.5309], ["C", 0.3333, 0.3333, 0.5309], ["C", 0.5, 0.6667, 0.5309], ["C", 0.5, 0.1667, 0.5309], ["C", 0.6667, 0.5, 0.5309], ["C", 0.8333, 0.8333, 0.5309], ["C", 0.6667, 1.0, 0.5309], ["C", 0.8333, 0.3333, 0.5309], ["C", 0.0, 0.6667, 0.5309], ["C", 0.0, 0.1667, 0.5309], ["Si", 0.1667, 0.5, 0.4894], ["Si", 0.3333, 0.8333, 0.4894], ["Si", 0.1667, 1.0, 0.4894], ["Si", 0.3333, 0.3333, 0.4894], ["Si", 0.5, 0.6667, 0.4894], ["Si", 0.5, 0.1667, 0.4894], ["Si", 0.6667, 0.5, 0.4894], ["Si", 0.8333, 0.8333, 0.4894], ["Si", 0.6667, 1.0, 0.4894], ["Si", 0.8333, 0.3333, 0.4894], ["Si", 0.0, 0.6667, 0.4894], ["Si", 0.0, 0.1667, 0.4894], ["C", 0.1667, 0.6667, 0.4756], ["C", 0.3333, 0.0, 0.4756], ["C", 0.1667, 0.1667, 0.4756], ["C", 0.3333, 0.5, 0.4756], ["C", 0.5, 0.8333, 0.4756], ["C", 0.5, 0.3333, 0.4756], ["C", 0.6667, 0.6667, 0.4756], ["C", 0.8333, 0.0, 0.4756], ["C", 0.6667, 0.1667, 0.4756], ["C", 0.8333, 0.5, 0.4756], ["C", 0.0, 0.8333, 0.4756], ["C", 0.0, 0.3333, 0.4756], ["Si", 0.1667, 0.6667, 0.4343], ["Si", 0.3333, 0.0, 0.4343], ["Si", 0.1667, 0.1667, 0.4343], ["Si", 0.3333, 0.5, 0.4343], ["Si", 0.5, 0.8333, 0.4343], ["Si", 0.5, 0.3333, 0.4343], ["Si", 0.6667, 0.6667, 0.4343], ["Si", 0.8333, 0.0, 0.4343], ["Si", 0.6667, 0.1667, 0.4343], ["Si", 0.8333, 0.5, 0.4343], ["Si", 0.0, 0.8333, 0.4343], ["Si", 0.0, 0.3333, 0.4343], ["C", 1.0, 0.5, 0.4207], ["C", 0.1667, 0.8333, 0.4207], ["C", 0.0, 0.0, 0.4207], ["C", 0.1667, 0.3333, 0.4207], ["C", 0.3333, 0.6667, 0.4207], ["C", 0.3333, 0.1667, 0.4207], ["C", 0.5, 0.5, 0.4207], ["C", 0.6667, 0.8333, 0.4207], ["C", 0.5, 1.0, 0.4207], ["C", 0.6667, 0.3333, 0.4207], ["C", 0.8333, 0.6667, 0.4207], ["C", 0.8333, 0.1667, 0.4207], ["Si", 1.0, 0.5, 0.3792], ["Si", 0.1667, 0.8333, 0.3792], ["Si", 0.0, 0.0, 0.3792], ["Si", 0.1667, 0.3333, 0.3792], ["Si", 0.3333, 0.6667, 0.3792], ["Si", 0.3333, 0.1667, 0.3792], ["Si", 0.5, 0.5, 0.3792], ["Si", 0.6667, 0.8333, 0.3792], ["Si", 0.5, 1.0, 0.3792], ["Si", 0.6667, 0.3333, 0.3792], ["Si", 0.8333, 0.6667, 0.3792], ["Si", 0.8333, 0.1667, 0.3792], ["C", 0.1667, 0.6667, 0.3654], ["C", 0.3333, 0.0, 0.3654], ["C", 0.1667, 0.1667, 0.3654], ["C", 0.3333, 0.5, 0.3654], ["C", 0.5, 0.8333, 0.3654], ["C", 0.5, 0.3333, 0.3654], ["C", 0.6667, 0.6667, 0.3654], ["C", 0.8333, 0.0, 0.3654], ["C", 0.6667, 0.1667, 0.3654], ["C", 0.8333, 0.5, 0.3654], ["C", 0.0, 0.8333, 0.3654], ["C", 0.0, 0.3333, 0.3654], ["H", 0.1667, 0.6667, 0.342], ["H", 0.3333, 0.0, 0.342], ["H", 0.1667, 0.1667, 0.342], ["H", 0.3333, 0.5, 0.342], ["H", 0.5, 0.8333, 0.342], ["H", 0.5, 0.3333, 0.342], ["H", 0.6667, 0.6667, 0.342], ["H", 0.8333, 0.0, 0.342], ["H", 0.6667, 0.1667, 0.342], ["H", 0.8333, 0.5, 0.342], ["H", 0.0, 0.8333, 0.342], ["H", 0.0, 0.3333, 0.342], ["Si", 0.002, 0.5056, 0.9994], ["Si", 0.175, 0.8385, 0.0002], ["Si", 0.0033, 0.0056, 0.0001], ["Si", 0.1715, 0.338, 0.9994], ["Si", 0.3345, 0.6665, 0.9996], ["Si", 0.3348, 0.1686, 0.9998], ["Si", 0.5006, 0.5038, 0.9985], ["Si", 0.6723, 0.8373, 0.9999], ["Si", 0.505, 0.008, 0.0008], ["Si", 0.6729, 0.3374, 0.0004], ["Si", 0.8363, 0.6677, 1.0], ["Si", 0.8347, 0.1688, 0.0007], ["C", 0.17, 0.6696, 0.0135], ["C", 0.3377, 0.0048, 0.0147], ["C", 0.1692, 0.1706, 0.0137], ["C", 0.3359, 0.5024, 0.0141], ["C", 0.5025, 0.8364, 0.0123], ["C", 0.5032, 0.3372, 0.0123], ["C", 0.6685, 0.6684, 0.0129], ["C", 0.8367, 0.0031, 0.0143], ["C", 0.6707, 0.171, 0.0148], ["C", 0.836, 0.5031, 0.0146], ["C", 0.0041, 0.8373, 0.0126], ["C", 0.0032, 0.3371, 0.0126], ["Si", 0.1672, 0.667, 0.0549], ["Si", 0.3341, 0.0009, 0.0554], ["Si", 0.167, 0.1674, 0.055], ["Si", 0.3336, 0.5002, 0.055], ["Si", 0.5002, 0.8336, 0.0546], ["Si", 0.5005, 0.3342, 0.0544], ["Si", 0.6666, 0.6665, 0.0547], ["Si", 0.834, 0.0005, 0.0553], ["Si", 0.6673, 0.1675, 0.0555], ["Si", 0.8337, 0.5004, 0.0553], ["Si", 0.0008, 0.8341, 0.0546], ["Si", 0.0007, 0.3342, 0.0546], ["C", 0.1667, 0.5, 0.0687], ["C", 0.3333, 0.8333, 0.0687], ["C", 0.1667, 1.0, 0.0687], ["C", 0.3333, 0.3333, 0.0687], ["C", 0.5, 0.6667, 0.0687], ["C", 0.5, 0.1667, 0.0687], ["C", 0.6667, 0.5, 0.0687], ["C", 0.8333, 0.8333, 0.0687], ["C", 0.6667, 1.0, 0.0687], ["C", 0.8333, 0.3333, 0.0687], ["C", 0.0, 0.6667, 0.0687], ["C", 0.0, 0.1667, 0.0687], ["Si", 0.1667, 0.5, 0.1102], ["Si", 0.3333, 0.8333, 0.1102], ["Si", 0.1667, 1.0, 0.1102], ["Si", 0.3333, 0.3333, 0.1102], ["Si", 0.5, 0.6667, 0.1102], ["Si", 0.5, 0.1667, 0.1102], ["Si", 0.6667, 0.5, 0.1102], ["Si", 0.8333, 0.8333, 0.1102], ["Si", 0.6667, 1.0, 0.1102], ["Si", 0.8333, 0.3333, 0.1102], ["Si", 0.0, 0.6667, 0.1102], ["Si", 0.0, 0.1667, 0.1102], ["C", 0.1667, 0.6667, 0.124], ["C", 0.3333, 0.0, 0.124], ["C", 0.1667, 0.1667, 0.124], ["C", 0.3333, 0.5, 0.124], ["C", 0.5, 0.8333, 0.124], ["C", 0.5, 0.3333, 0.124], ["C", 0.6667, 0.6667, 0.124], ["C", 0.8333, 0.0, 0.124], ["C", 0.6667, 0.1667, 0.124], ["C", 0.8333, 0.5, 0.124], ["C", 0.0, 0.8333, 0.124], ["C", 0.0, 0.3333, 0.124], ["Si", 0.1667, 0.6667, 0.1653], ["Si", 0.3333, 0.0, 0.1653], ["Si", 0.1667, 0.1667, 0.1653], ["Si", 0.3333, 0.5, 0.1653], ["Si", 0.5, 0.8333, 0.1653], ["Si", 0.5, 0.3333, 0.1653], ["Si", 0.6667, 0.6667, 0.1653], ["Si", 0.8333, 0.0, 0.1653], ["Si", 0.6667, 0.1667, 0.1653], ["Si", 0.8333, 0.5, 0.1653], ["Si", 0.0, 0.8333, 0.1653], ["Si", 0.0, 0.3333, 0.1653], ["C", 1.0, 0.5, 0.1789], ["C", 0.1667, 0.8333, 0.1789], ["C", 0.0, 0.0, 0.1789], ["C", 0.1667, 0.3333, 0.1789], ["C", 0.3333, 0.6667, 0.1789], ["C", 0.3333, 0.1667, 0.1789], ["C", 0.5, 0.5, 0.1789], ["C", 0.6667, 0.8333, 0.1789], ["C", 0.5, 1.0, 0.1789], ["C", 0.6667, 0.3333, 0.1789], ["C", 0.8333, 0.6667, 0.1789], ["C", 0.8333, 0.1667, 0.1789], ["Si", 1.0, 0.5, 0.2204], ["Si", 0.1667, 0.8333, 0.2204], ["Si", 0.0, 0.0, 0.2204], ["Si", 0.1667, 0.3333, 0.2204], ["Si", 0.3333, 0.6667, 0.2204], ["Si", 0.3333, 0.1667, 0.2204], ["Si", 0.5, 0.5, 0.2204], ["Si", 0.6667, 0.8333, 0.2204], ["Si", 0.5, 1.0, 0.2204], ["Si", 0.6667, 0.3333, 0.2204], ["Si", 0.8333, 0.6667, 0.2204], ["Si", 0.8333, 0.1667, 0.2204], ["C", 0.1667, 0.6667, 0.2342], ["C", 0.3333, 0.0, 0.2342], ["C", 0.1667, 0.1667, 0.2342], ["C", 0.3333, 0.5, 0.2342], ["C", 0.5, 0.8333, 0.2342], ["C", 0.5, 0.3333, 0.2342], ["C", 0.6667, 0.6667, 0.2342], ["C", 0.8333, 0.0, 0.2342], ["C", 0.6667, 0.1667, 0.2342], ["C", 0.8333, 0.5, 0.2342], ["C", 0.0, 0.8333, 0.2342], ["C", 0.0, 0.3333, 0.2342], ["H", 0.1667, 0.6667, 0.2576], ["H", 0.3333, 0.0, 0.2576], ["H", 0.1667, 0.1667, 0.2576], ["H", 0.3333, 0.5, 0.2576], ["H", 0.5, 0.8333, 0.2576], ["H", 0.5, 0.3333, 0.2576], ["H", 0.6667, 0.6667, 0.2576], ["H", 0.8333, 0.0, 0.2576], ["H", 0.6667, 0.1667, 0.2576], ["H", 0.8333, 0.5, 0.2576], ["H", 0.0, 0.8333, 0.2576], ["H", 0.0, 0.3333, 0.2576], ["O", 0.995, 0.519, 0.9644], ["O", 0.6814, 0.8931, 0.7388], ["O", 0.6954, 0.8501, 0.9645], ["N", 0.5263, 0.8881, 0.8619], ["O", 0.2682, 0.7813, 0.797], ["O", 0.1067, 0.2862, 0.8445], ["O", 0.3309, 0.6457, 0.9639], ["Ta", 0.5906, 0.6735, 0.7686], ["Dy", 0.9403, 0.7418, 0.8059], ["O", 0.6493, 0.3134, 0.6369], ["Ta", 0.4108, 0.7869, 0.8248], ["O", 0.7628, 0.1255, 0.8152], ["Ta", 0.6593, 0.5029, 0.7048], ["O", 0.0018, 0.0234, 0.9636], ["O", 0.4688, 0.3817, 0.688], ["N", 0.6998, 0.6405, 0.7358], ["O", 0.9282, 0.8143, 0.696], ["N", 0.8268, 0.0042, 0.6824], ["O", 0.6407, 0.6672, 0.6808], ["O", 0.8457, 0.6988, 0.6371], ["O", 0.3697, 0.277, 0.8217], ["Ta", 0.4992, 0.8589, 0.7257], ["O", 0.9595, 0.0317, 0.7385], ["Ta", 0.8448, 0.107, 0.7234], ["N", 0.3169, 0.1548, 0.9624], ["O", 0.852, 0.3587, 0.9186], ["O", 0.4695, 0.8018, 0.6863], ["O", 0.9991, 0.1538, 0.918], ["Ta", 0.2254, 0.5321, 0.7253], ["O", 0.1858, 0.9889, 0.8003], ["Ta", 0.8162, 0.8346, 0.6637], ["N", 0.1884, 0.0108, 0.9132], ["O", 0.5316, 0.5007, 0.7855], ["O", 0.8181, 0.1554, 0.965], ["O", 0.1163, 0.4097, 0.7551], ["O", 0.1401, 0.3061, 0.6354], ["O", 0.0061, 0.6993, 0.9108], ["Ta", 0.8741, 0.5497, 0.9348], ["O", 0.654, 0.8134, 0.636], ["Ta", 0.614, 0.1797, 0.7484], ["Ta", 0.8247, 0.98, 0.935], ["N", 0.8038, 0.206, 0.7557], ["O", 0.8433, 0.1738, 0.6364], ["O", 0.0142, 0.7815, 0.7575], ["O", 0.1215, 0.0206, 0.8561], ["O", 0.2869, 0.3399, 0.9134], ["O", 0.5171, 0.1506, 0.9169], ["O", 0.796, 0.7977, 0.7813], ["O", 0.711, 0.5143, 0.9132], ["O", 0.478, 0.5097, 0.6352], ["O", 0.9783, 0.2716, 0.6983], ["Ta", 0.5906, 0.4001, 0.8185], ["O", 0.5195, 0.1993, 0.7828], ["O", 0.695, 0.0307, 0.9185], ["O", 0.7853, 0.5123, 0.8044], ["Ta", 0.3499, 0.988, 0.7883], ["O", 0.833, 0.8582, 0.9081], ["Dy", 0.9704, 0.2749, 0.7932], ["Ta", 0.3481, 0.5213, 0.9356], ["O", 0.3045, 0.5013, 0.6887], ["O", 0.513, 0.0349, 0.9651], ["O", 0.5989, 0.5287, 0.8454], ["O", 0.4147, 0.0942, 0.6862], ["O", 0.8389, 0.6575, 0.9645], ["O", 0.2194, 0.8056, 0.8673], ["O", 0.1579, 0.8311, 0.6368], ["Ta", 0.3382, 0.1996, 0.673], ["O", 0.205, 0.8552, 0.9651], ["O", 0.6233, 0.3351, 0.728], ["O", 0.817, 0.2034, 0.8717], ["N", 0.4125, 0.6652, 0.7441], ["O", 0.9164, 0.746, 0.8562], ["Ta", 0.6898, 0.194, 0.9358], ["O", 0.619, 0.2667, 0.8424], ["O", 0.973, 0.9959, 0.6364], ["O", 0.3061, 0.6269, 0.8494], ["Dy", 0.036, 0.6646, 0.6686], ["O", 0.0055, 0.508, 0.6368], ["Ta", 0.4497, 0.6319, 0.6626], ["Ta", 0.9977, 0.1756, 0.6638], ["O", 0.8185, 0.5201, 0.688], ["O", 0.3384, 0.6622, 0.6347], ["Dy", 0.0381, 0.3293, 0.8883], ["O", 0.5359, 0.7623, 0.8009], ["Ta", 0.1724, 0.1662, 0.8275], ["Ta", 0.8926, 0.8244, 0.7389], ["O", 0.1871, 0.3421, 0.9632], ["O", 0.6917, 0.3374, 0.9645], ["Ta", 0.3378, 0.9988, 0.9373], ["O", 0.1492, 0.6374, 0.7103], ["O", 0.2139, 0.546, 0.9076], ["O", 0.3295, 0.1733, 0.6332], ["O", 0.3603, 0.8526, 0.9171], ["Dy", 0.6948, 0.6558, 0.8842], ["Ta", 0.6606, 0.1129, 0.8476], ["Ta", 0.0863, 0.8529, 0.8804], ["O", 0.4603, 0.9983, 0.8214], ["Dy", 0.6325, 0.1375, 0.6628], ["O", 0.1483, 0.1499, 0.6837], ["Ta", 0.372, 0.7405, 0.8872], ["Ta", 0.1797, 0.1641, 0.9354], ["N", 0.4353, 0.9738, 0.7492], ["O", 0.647, 0.0821, 0.7106], ["O", 0.4983, 0.9848, 0.6338], ["O", 0.4841, 0.509, 0.9626], ["O", 0.4887, 0.6598, 0.9066], ["O", 0.0587, 0.1414, 0.7947]]}, "structure_after_r2scan": {"lattice_angstrom": [[9.228, 5.328, 0.0], [-9.228, 5.328, 0.0], [0.0, 0.0, 45.703]], "sites_fractional": [["Si", 0.9995, 0.4999, 0.6013], ["Si", 0.1654, 0.8327, 0.6014], ["Si", 0.995, 0.9961, 0.5992], ["Si", 0.1608, 0.3286, 0.5992], ["Si", 0.3296, 0.6642, 0.5984], ["Si", 0.3318, 0.1648, 0.5974], ["Si", 0.4948, 0.4975, 0.5989], ["Si", 0.6607, 0.828, 0.5995], ["Si", 0.4972, 0.9952, 0.599], ["Si", 0.6623, 0.3292, 0.6016], ["Si", 0.8338, 0.6679, 0.6004], ["Si", 0.8324, 0.1672, 0.5996], ["C", 0.1647, 0.6663, 0.5863], ["C", 0.3314, 0.9977, 0.5858], ["C", 0.1623, 0.1628, 0.5858], ["C", 0.3278, 0.4958, 0.5856], ["C", 0.4973, 0.8291, 0.5853], ["C", 0.4988, 0.3331, 0.586], ["C", 0.6649, 0.6638, 0.5863], ["C", 0.8289, 0.9974, 0.5865], ["C", 0.6655, 0.1652, 0.5862], ["C", 0.8307, 0.4987, 0.5878], ["C", 0.999, 0.8329, 0.5862], ["C", 0.9976, 0.333, 0.586], ["Si", 0.1661, 0.6667, 0.545], ["Si", 0.3327, 0.9989, 0.5446], ["Si", 0.1654, 0.1656, 0.5443], ["Si", 0.3318, 0.4989, 0.5444], ["Si", 0.4997, 0.8326, 0.5443], ["Si", 0.5006, 0.3337, 0.5446], ["Si", 0.6666, 0.666, 0.5447], ["Si", 0.8321, 0.9993, 0.5447], ["Si", 0.6669, 0.1668, 0.5449], ["Si", 0.8327, 0.4997, 0.5456], ["Si", 0.0001, 0.8333, 0.5448], ["Si", 0.9995, 0.3337, 0.5447], ["C", 0.1667, 0.5, 0.5309], ["C", 0.3333, 0.8333, 0.5309], ["C", 0.1667, 1.0, 0.5309], ["C", 0.3333, 0.3333, 0.5309], ["C", 0.5, 0.6667, 0.5309], ["C", 0.5, 0.1667, 0.5309], ["C", 0.6667, 0.5, 0.5309], ["C", 0.8333, 0.8333, 0.5309], ["C", 0.6667, 1.0, 0.5309], ["C", 0.8333, 0.3333, 0.5309], ["C", 0.0, 0.6667, 0.5309], ["C", 0.0, 0.1667, 0.5309], ["Si", 0.1667, 0.5, 0.4894], ["Si", 0.3333, 0.8333, 0.4894], ["Si", 0.1667, 1.0, 0.4894], ["Si", 0.3333, 0.3333, 0.4894], ["Si", 0.5, 0.6667, 0.4894], ["Si", 0.5, 0.1667, 0.4894], ["Si", 0.6667, 0.5, 0.4894], ["Si", 0.8333, 0.8333, 0.4894], ["Si", 0.6667, 1.0, 0.4894], ["Si", 0.8333, 0.3333, 0.4894], ["Si", 0.0, 0.6667, 0.4894], ["Si", 0.0, 0.1667, 0.4894], ["C", 0.1667, 0.6667, 0.4756], ["C", 0.3333, 0.0, 0.4756], ["C", 0.1667, 0.1667, 0.4756], ["C", 0.3333, 0.5, 0.4756], ["C", 0.5, 0.8333, 0.4756], ["C", 0.5, 0.3333, 0.4756], ["C", 0.6667, 0.6667, 0.4756], ["C", 0.8333, 0.0, 0.4756], ["C", 0.6667, 0.1667, 0.4756], ["C", 0.8333, 0.5, 0.4756], ["C", 0.0, 0.8333, 0.4756], ["C", 0.0, 0.3333, 0.4756], ["Si", 0.1667, 0.6667, 0.4343], ["Si", 0.3333, 0.0, 0.4343], ["Si", 0.1667, 0.1667, 0.4343], ["Si", 0.3333, 0.5, 0.4343], ["Si", 0.5, 0.8333, 0.4343], ["Si", 0.5, 0.3333, 0.4343], ["Si", 0.6667, 0.6667, 0.4343], ["Si", 0.8333, 0.0, 0.4343], ["Si", 0.6667, 0.1667, 0.4343], ["Si", 0.8333, 0.5, 0.4343], ["Si", 0.0, 0.8333, 0.4343], ["Si", 0.0, 0.3333, 0.4343], ["C", 1.0, 0.5, 0.4207], ["C", 0.1667, 0.8333, 0.4207], ["C", 0.0, 0.0, 0.4207], ["C", 0.1667, 0.3333, 0.4207], ["C", 0.3333, 0.6667, 0.4207], ["C", 0.3333, 0.1667, 0.4207], ["C", 0.5, 0.5, 0.4207], ["C", 0.6667, 0.8333, 0.4207], ["C", 0.5, 1.0, 0.4207], ["C", 0.6667, 0.3333, 0.4207], ["C", 0.8333, 0.6667, 0.4207], ["C", 0.8333, 0.1667, 0.4207], ["Si", 1.0, 0.5, 0.3792], ["Si", 0.1667, 0.8333, 0.3792], ["Si", 0.0, 0.0, 0.3792], ["Si", 0.1667, 0.3333, 0.3792], ["Si", 0.3333, 0.6667, 0.3792], ["Si", 0.3333, 0.1667, 0.3792], ["Si", 0.5, 0.5, 0.3792], ["Si", 0.6667, 0.8333, 0.3792], ["Si", 0.5, 1.0, 0.3792], ["Si", 0.6667, 0.3333, 0.3792], ["Si", 0.8333, 0.6667, 0.3792], ["Si", 0.8333, 0.1667, 0.3792], ["C", 0.1667, 0.6667, 0.3654], ["C", 0.3333, 0.0, 0.3654], ["C", 0.1667, 0.1667, 0.3654], ["C", 0.3333, 0.5, 0.3654], ["C", 0.5, 0.8333, 0.3654], ["C", 0.5, 0.3333, 0.3654], ["C", 0.6667, 0.6667, 0.3654], ["C", 0.8333, 0.0, 0.3654], ["C", 0.6667, 0.1667, 0.3654], ["C", 0.8333, 0.5, 0.3654], ["C", 0.0, 0.8333, 0.3654], ["C", 0.0, 0.3333, 0.3654], ["H", 0.1667, 0.6667, 0.342], ["H", 0.3333, 0.0, 0.342], ["H", 0.1667, 0.1667, 0.342], ["H", 0.3333, 0.5, 0.342], ["H", 0.5, 0.8333, 0.342], ["H", 0.5, 0.3333, 0.342], ["H", 0.6667, 0.6667, 0.342], ["H", 0.8333, 0.0, 0.342], ["H", 0.6667, 0.1667, 0.342], ["H", 0.8333, 0.5, 0.342], ["H", 0.0, 0.8333, 0.342], ["H", 0.0, 0.3333, 0.342], ["Si", 0.0009, 0.5038, 0.9994], ["Si", 0.1741, 0.8362, 0.0002], ["Si", 0.0018, 0.0034, 0.0002], ["Si", 0.1703, 0.3362, 0.9996], ["Si", 0.3331, 0.6646, 0.9997], ["Si", 0.3337, 0.1665, 0.9996], ["Si", 0.5003, 0.5024, 0.9987], ["Si", 0.6713, 0.8356, 0.9999], ["Si", 0.5037, 0.0061, 0.001], ["Si", 0.6722, 0.3361, 0.0005], ["Si", 0.8353, 0.666, 0.0], ["Si", 0.8334, 0.1667, 0.0005], ["C", 0.169, 0.6676, 0.0136], ["C", 0.3366, 0.003, 0.0146], ["C", 0.1681, 0.1688, 0.0136], ["C", 0.3353, 0.5008, 0.0141], ["C", 0.5017, 0.8348, 0.0122], ["C", 0.5025, 0.3356, 0.0121], ["C", 0.668, 0.6672, 0.0129], ["C", 0.8357, 0.0016, 0.0142], ["C", 0.6698, 0.1695, 0.0147], ["C", 0.8352, 0.5017, 0.0146], ["C", 0.0034, 0.8357, 0.0124], ["C", 0.0021, 0.3354, 0.0124], ["Si", 0.167, 0.6666, 0.0549], ["Si", 0.3338, 0.0006, 0.0554], ["Si", 0.1668, 0.167, 0.055], ["Si", 0.3335, 0.4999, 0.055], ["Si", 0.5, 0.8333, 0.0546], ["Si", 0.5003, 0.3338, 0.0544], ["Si", 0.6665, 0.6662, 0.0547], ["Si", 0.8338, 0.0002, 0.0552], ["Si", 0.6672, 0.1673, 0.0555], ["Si", 0.8335, 0.5001, 0.0553], ["Si", 0.0006, 0.8338, 0.0546], ["Si", 0.0004, 0.3338, 0.0545], ["C", 0.1667, 0.5, 0.0687], ["C", 0.3333, 0.8333, 0.0687], ["C", 0.1667, 1.0, 0.0687], ["C", 0.3333, 0.3333, 0.0687], ["C", 0.5, 0.6667, 0.0687], ["C", 0.5, 0.1667, 0.0687], ["C", 0.6667, 0.5, 0.0687], ["C", 0.8333, 0.8333, 0.0687], ["C", 0.6667, 1.0, 0.0687], ["C", 0.8333, 0.3333, 0.0687], ["C", 0.0, 0.6667, 0.0687], ["C", 0.0, 0.1667, 0.0687], ["Si", 0.1667, 0.5, 0.1102], ["Si", 0.3333, 0.8333, 0.1102], ["Si", 0.1667, 1.0, 0.1102], ["Si", 0.3333, 0.3333, 0.1102], ["Si", 0.5, 0.6667, 0.1102], ["Si", 0.5, 0.1667, 0.1102], ["Si", 0.6667, 0.5, 0.1102], ["Si", 0.8333, 0.8333, 0.1102], ["Si", 0.6667, 1.0, 0.1102], ["Si", 0.8333, 0.3333, 0.1102], ["Si", 0.0, 0.6667, 0.1102], ["Si", 0.0, 0.1667, 0.1102], ["C", 0.1667, 0.6667, 0.124], ["C", 0.3333, 0.0, 0.124], ["C", 0.1667, 0.1667, 0.124], ["C", 0.3333, 0.5, 0.124], ["C", 0.5, 0.8333, 0.124], ["C", 0.5, 0.3333, 0.124], ["C", 0.6667, 0.6667, 0.124], ["C", 0.8333, 0.0, 0.124], ["C", 0.6667, 0.1667, 0.124], ["C", 0.8333, 0.5, 0.124], ["C", 0.0, 0.8333, 0.124], ["C", 0.0, 0.3333, 0.124], ["Si", 0.1667, 0.6667, 0.1653], ["Si", 0.3333, 0.0, 0.1653], ["Si", 0.1667, 0.1667, 0.1653], ["Si", 0.3333, 0.5, 0.1653], ["Si", 0.5, 0.8333, 0.1653], ["Si", 0.5, 0.3333, 0.1653], ["Si", 0.6667, 0.6667, 0.1653], ["Si", 0.8333, 0.0, 0.1653], ["Si", 0.6667, 0.1667, 0.1653], ["Si", 0.8333, 0.5, 0.1653], ["Si", 0.0, 0.8333, 0.1653], ["Si", 0.0, 0.3333, 0.1653], ["C", 1.0, 0.5, 0.1789], ["C", 0.1667, 0.8333, 0.1789], ["C", 0.0, 0.0, 0.1789], ["C", 0.1667, 0.3333, 0.1789], ["C", 0.3333, 0.6667, 0.1789], ["C", 0.3333, 0.1667, 0.1789], ["C", 0.5, 0.5, 0.1789], ["C", 0.6667, 0.8333, 0.1789], ["C", 0.5, 1.0, 0.1789], ["C", 0.6667, 0.3333, 0.1789], ["C", 0.8333, 0.6667, 0.1789], ["C", 0.8333, 0.1667, 0.1789], ["Si", 1.0, 0.5, 0.2204], ["Si", 0.1667, 0.8333, 0.2204], ["Si", 0.0, 0.0, 0.2204], ["Si", 0.1667, 0.3333, 0.2204], ["Si", 0.3333, 0.6667, 0.2204], ["Si", 0.3333, 0.1667, 0.2204], ["Si", 0.5, 0.5, 0.2204], ["Si", 0.6667, 0.8333, 0.2204], ["Si", 0.5, 1.0, 0.2204], ["Si", 0.6667, 0.3333, 0.2204], ["Si", 0.8333, 0.6667, 0.2204], ["Si", 0.8333, 0.1667, 0.2204], ["C", 0.1667, 0.6667, 0.2342], ["C", 0.3333, 0.0, 0.2342], ["C", 0.1667, 0.1667, 0.2342], ["C", 0.3333, 0.5, 0.2342], ["C", 0.5, 0.8333, 0.2342], ["C", 0.5, 0.3333, 0.2342], ["C", 0.6667, 0.6667, 0.2342], ["C", 0.8333, 0.0, 0.2342], ["C", 0.6667, 0.1667, 0.2342], ["C", 0.8333, 0.5, 0.2342], ["C", 0.0, 0.8333, 0.2342], ["C", 0.0, 0.3333, 0.2342], ["H", 0.1667, 0.6667, 0.2576], ["H", 0.3333, 0.0, 0.2576], ["H", 0.1667, 0.1667, 0.2576], ["H", 0.3333, 0.5, 0.2576], ["H", 0.5, 0.8333, 0.2576], ["H", 0.5, 0.3333, 0.2576], ["H", 0.6667, 0.6667, 0.2576], ["H", 0.8333, 0.0, 0.2576], ["H", 0.6667, 0.1667, 0.2576], ["H", 0.8333, 0.5, 0.2576], ["H", 0.0, 0.8333, 0.2576], ["H", 0.0, 0.3333, 0.2576], ["O", 0.993, 0.5152, 0.9642], ["O", 0.6816, 0.8819, 0.7387], ["O", 0.6929, 0.8462, 0.9643], ["N", 0.5303, 0.8785, 0.8617], ["O", 0.2768, 0.7722, 0.7965], ["O", 0.1145, 0.2801, 0.8429], ["O", 0.3273, 0.6415, 0.9639], ["Ta", 0.5883, 0.6572, 0.7678], ["Dy", 0.9409, 0.7364, 0.806], ["O", 0.6485, 0.3096, 0.6369], ["Ta", 0.4168, 0.7761, 0.8244], ["O", 0.7709, 0.1082, 0.8153], ["Ta", 0.664, 0.4968, 0.7037], ["O", 0.9993, 0.0202, 0.9635], ["O", 0.4729, 0.3758, 0.6876], ["N", 0.7024, 0.6298, 0.7355], ["O", 0.9266, 0.8058, 0.6959], ["N", 0.8296, 0.9986, 0.6824], ["O", 0.642, 0.6609, 0.6805], ["O", 0.8471, 0.6953, 0.6366], ["O", 0.375, 0.2628, 0.8219], ["Ta", 0.5004, 0.848, 0.7256], ["O", 0.9598, 0.0232, 0.7381], ["Ta", 0.847, 0.0995, 0.7227], ["N", 0.3147, 0.1507, 0.9621], ["O", 0.8463, 0.3538, 0.9181], ["O", 0.4729, 0.7952, 0.686], ["O", 0.9958, 0.1471, 0.9176], ["Ta", 0.226, 0.5202, 0.7246], ["O", 0.1891, 0.9761, 0.8016], ["Ta", 0.8166, 0.8271, 0.6633], ["N", 0.1871, 0.0059, 0.9131], ["O", 0.5311, 0.4837, 0.7844], ["O", 0.8157, 0.1513, 0.9647], ["O", 0.119, 0.3989, 0.7547], ["O", 0.1407, 0.3049, 0.6352], ["O", 0.0007, 0.6931, 0.911], ["Ta", 0.8685, 0.5427, 0.9353], ["O", 0.6538, 0.809, 0.6361], ["Ta", 0.6172, 0.1723, 0.7474], ["Ta", 0.8209, 0.9754, 0.9349], ["N", 0.8048, 0.1961, 0.7555], ["O", 0.8431, 0.1702, 0.6364], ["O", 0.0192, 0.7781, 0.7575], ["O", 0.1147, 0.0126, 0.8564], ["O", 0.2796, 0.3335, 0.913], ["O", 0.5146, 0.1469, 0.9168], ["O", 0.7966, 0.7866, 0.7805], ["O", 0.7053, 0.508, 0.9136], ["O", 0.4788, 0.505, 0.6348], ["O", 0.9828, 0.2659, 0.6982], ["Ta", 0.5951, 0.3899, 0.8181], ["O", 0.5213, 0.189, 0.7821], ["O", 0.6928, 0.0277, 0.918], ["O", 0.7889, 0.5061, 0.8039], ["Ta", 0.3554, 0.9789, 0.7883], ["O", 0.8283, 0.8528, 0.908], ["Dy", 0.976, 0.2637, 0.7931], ["Ta", 0.3435, 0.5141, 0.9366], ["O", 0.3063, 0.4929, 0.688], ["O", 0.5108, 0.0326, 0.9652], ["O", 0.6017, 0.515, 0.8455], ["O", 0.4148, 0.0868, 0.6863], ["O", 0.8364, 0.654, 0.9644], ["O", 0.2161, 0.8004, 0.8677], ["O", 0.1579, 0.8292, 0.6366], ["Ta", 0.34, 0.1933, 0.6728], ["O", 0.2048, 0.8502, 0.9649], ["O", 0.6309, 0.3297, 0.727], ["O", 0.828, 0.1999, 0.8707], ["N", 0.4166, 0.652, 0.7433], ["O", 0.9123, 0.738, 0.8561], ["Ta", 0.6875, 0.1909, 0.9358], ["O", 0.6284, 0.2562, 0.8409], ["O", 0.9735, 0.9931, 0.6364], ["O", 0.3038, 0.6218, 0.8497], ["Dy", 0.0418, 0.6619, 0.6682], ["O", 0.0069, 0.5055, 0.6366], ["Ta", 0.4513, 0.6268, 0.6619], ["Ta", 0.0006, 0.1714, 0.6631], ["O", 0.822, 0.5137, 0.6864], ["O", 0.3387, 0.6585, 0.6347], ["Dy", 0.0513, 0.3234, 0.8869], ["O", 0.5393, 0.7416, 0.8018], ["Ta", 0.1767, 0.1539, 0.8268], ["Ta", 0.8939, 0.8168, 0.7393], ["O", 0.1864, 0.3396, 0.9632], ["O", 0.6918, 0.3364, 0.9644], ["Ta", 0.3368, 0.9942, 0.9374], ["O", 0.1559, 0.6316, 0.7104], ["O", 0.2137, 0.5428, 0.9074], ["O", 0.3308, 0.1715, 0.6331], ["O", 0.3623, 0.8498, 0.9168], ["Dy", 0.6894, 0.6482, 0.8846], ["Ta", 0.6694, 0.1023, 0.8473], ["Ta", 0.0814, 0.8442, 0.8807], ["O", 0.4728, 0.9879, 0.8201], ["Dy", 0.6343, 0.135, 0.6627], ["O", 0.1493, 0.1433, 0.6831], ["Ta", 0.3713, 0.7337, 0.8876], ["Ta", 0.1755, 0.1563, 0.9354], ["N", 0.4384, 0.9636, 0.7494], ["O", 0.6476, 0.0728, 0.7106], ["O", 0.4994, 0.9828, 0.6339], ["O", 0.4838, 0.5062, 0.9625], ["O", 0.4857, 0.6524, 0.9069], ["O", 0.0639, 0.1302, 0.794]]}, "definitions": "The barrier for holes is the channel's valence edge less the insulator's, and that for electrons is the insulator's conduction edge less the channel's. By our own rule, the glass's valence edge passes over one filled level for every 20 anions, which in oxides usually puts it 0.2 to 0.7 eV under the highest, and with nitrogen can put it further. Its conduction edge passes over up to as many empty levels that are spread over fewer than ten atoms.", "run_times": ["r²SCAN and HSE06 on the channel's crystal in our DFT code (8 atoms): 8 s on 16 vCPUs (Intel Xeon).", "melt, quench and vibrations of the glass with PET-MAD, 6 runs (99 atoms): 1,376 to 2,006 s each on 4 vCPUs (AMD EPYC).", "r²SCAN relaxation of the glass in our DFT code, 6 runs (99 atoms): 185 to 943 s each on 16 vCPUs (Intel Xeon).", "levels of the glass in our DFT code, once with HSE06 and twice with dielectric-dependent PBE0, 6 runs (99 atoms): 320 to 649 s each on 16 vCPUs (Intel Xeon).", "melt and quench of the insulator on the channel with PET-MAD, 10 runs (275 atoms): 1,006 to 1,798 s each on 16 vCPUs (AMD EPYC).", "r²SCAN relaxation of the stack in our DFT code, 10 runs (371 atoms): 267 to 948 s each on 16 vCPUs (AMD EPYC, Intel Xeon)."]}